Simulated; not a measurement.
{"formula": "MnFe2I8", "space_group": "C2/m", "property": "refractive index and optical absorption", "method": {"name": "r²SCAN+U+rVV10 by independent particles, moved to HSE06's gap, without excitons, local fields, phonons or spin–orbit coupling", "program": "dft", "known_error": "We have no test on magnets, and in our tests on 54 other crystals with direct gaps over 1.2 eV, it missed the refractive index measured below the gap by 3% on average."}, "notes": ["In a magnet one shift for all transitions is crude, and those within an ion's own shell, which colour many such crystals, are missing. Local fields would lower the index and the absorption most for light polarised perpendicular to its chains. If p, d or f levels of I form a band edge, spin–orbit coupling mixes them, which can brighten a weak or forbidden transition, though not one that parity forbids, and can shrink the spread between polarisations.", "Spin–orbit coupling, which is left out, narrows the band gap by an estimated 0.11 eV, and may move the onsets by as much.", "The onsets share the error of HSE06's gap. In our tests on 44 magnetic insulators of 3d metals, HSE06 missed the measured gap, mostly an edge of absorption, by 0.7 eV on average, and was usually too wide.", "The remaining notes are on the crystal's structure and ground state.", "In our tests on five chlorides and bromides, the gap in r²SCAN with a U was up to 1.5 eV too narrow.", "With spin–orbit coupling a gap in r²SCAN+U+rVV10 is usually too narrow, so it needn't be nearer the real one than the gap without.", "r²SCAN+U+rVV10 can choose the wrong magnetic order, or give one to a crystal that really has none."], "caution": "Some of these results are doubtful; see the notes after them.", "values": {"refractive_index_at_long_wavelengths": 2.28, "electronic_permittivity": 5.21, "refractive_index_at_589_nm": 2.85, "refractive_index_at_589_nm_by_polarisation": {"along b": 2.55, "at 32° from a": 2.96, "at 30° from c": 3.02}, "birefringence_at_long_wavelengths": 0.177, "birefringence_at_589_nm": 0.469, "abbe_number": null, "onset_of_direct_absorption_at_1_per_μm_eV": 2.09, "onset_above_band_gap_eV": 0.06, "onset_of_direct_absorption_at_10_per_μm_eV": 2.3, "direct_absorption_at_589_nm_per_μm": 1.5, "efficiency_of_an_ideal_solar_cell_0.5_μm_thick_by_direct_absorption_percent": 19.5}, "structure": {"cell": {"a": 14.426, "b": 8.526, "c": 6.811, "beta": 92.02}, "sites": [["Mn", "2a", 0, 0, 0], ["Fe", "4i", 0.1722, 0, 0.6245], ["I", "4i", 0.1711, 0, 0.2471], ["I", "4i", 0.339, 0, 0.7395], ["I", "8j", 0.0832, 0.2384, 0.7593]], "relaxed_in": "r²SCAN+U+rVV10 (U = 1.7 eV on Mn and 2.5 eV on Fe)", "starting_structure": "a calculated one from the Alexandria database"}, "ground_state": {"method": "r²SCAN+U+rVV10", "program": "dft", "energy_above_hull_meV_per_atom": 77, "magnetic_order": "antiferromagnetic"}, "notes_on_the_results": {"notes": ["Every transition is moved up by 0.75 eV, which makes the least direct gap 2.09 eV, as in HSE06. The band gap in HSE06 is 2.04 eV, and without phonons nothing is absorbed between the two.", "The transition across r²SCAN+U+rVV10's least direct gap is weak: its Kane energy 2|p|²/m is 0.11 eV, as a mean over polarisations. The first transition at that point whose mean Kane energy is 1 eV or more lies 3.00 eV higher.", "Some polarisation reaches 1 per μm at 2.09 eV, and at 2.21 eV all of them do, a spread of 0.12 eV. The first polarisation lies at 41° from c and the last at 45° from a, 87° apart.", "Up to 9 eV, the mean ε₂, smoothed by 0.1 eV, has peaks of 6.1 at 2.7 eV, 2.1 at 4.4 eV and 2.5 at 5.5 eV.", "Light of 589 nm lies above the direct gap, so the index there is the real part of a complex one, which we haven't tested and which can change fast with the wavelength. The mean index rises by 0.1805 from 656 to 486 nm, for an Abbe number of 10.3, which doesn't count, since the crystal absorbs at or near those wavelengths.", "Sunlight (AM1.5G) offers 13.7 mA/cm² above the band gap of 2.04 eV, of which a film 500 nm thick on a mirror, with no reflection at its front, absorbs 12.2 by direct transitions. With only the radiative loss of a perfect absorber with that gap, a film's efficiency would be 19.5%.", "The remaining notes are on the crystal's structure and ground state.", "The crystal's relaxation moved far from the starting structure.", "The ground state's band edges weren't searched for again with spin–orbit coupling, so its gap with that may be too wide."]}, "run_times": {"this_property": ["HSE06 single point with band energies (22 atoms, 12 k-points, bands at 8 k-points, spin-polarised): 95 s on 32 vCPUs (Intel Xeon).", "r²SCAN+U+rVV10 single point with independent-particle optics (22 atoms, 48 k-points, 24-point k-mesh for the optics, 353 bands, k·p interpolation between the k-points, spin-polarised): 3.7 min on 16 vCPUs (Intel Xeon).", "r²SCAN+U+rVV10 single point with independent-particle optics (22 atoms, 48 k-points, 1 k-point for the optics, 68 empty bands, spin-polarised): 2.1 min on 16 vCPUs (Intel Xeon).", "Together these used 2.4 vCPU-hours."]}}